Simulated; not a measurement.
{"reaction": "[As(OH)₃] + H₄SiO₄ ⇌ [As(H₃SiO₄)(OH)₂] + H₂O", "what": "Exchange of hydroxide, oxide or water for H₄SiO₄, to give As(III) with 1 × silicate, at a net charge of 0", "ligand": {"name": "silicate", "as_a_neutral_molecule": "H₄SiO₄", "SMILES_without_its_movable_protons,_and_with_its_donors_numbered": "[O-:1][Si]([O-:2])([O-:3])[O-:4]"}, "about": "An equilibrium in water at 25 °C and infinite dilution, of the sort that decides what wet etches, cleans and polishes dissolve and keep in solution. A complex here has one central atom, and is given in its lowest form found, with whatever number of bound waters that has. Ions and ligands are crossed to fill series, so many of these species would really precipitate, polymerise or react further, or form too slowly to be seen, and none of that is considered.", "series": ["Exchange of hydroxide, oxide or water for H₄SiO₄, to give M(III) with 1 × silicate, at a net charge of 0", "Exchange of hydroxide, oxide or water for L, with a charge of 0, to give As(III) with 1 × L, at a net charge of 0", "Exchange of hydroxide, oxide or water for H₄SiO₄, to give As(III) with n × silicate, at a net charge of 0", "Exchange of hydroxide, oxide or water for H₄SiO₄, to give As(III) with 1 × silicate, at a net charge of q"], "method": {"solvent": "There are two models of the water, both inside a continuum. The fuller one gives each solute 12 explicit outer waters, beyond any that are bound to its centre. The other has no outer waters. The continuum has no hydrogen bonds, and hydrates small or highly charged ions too weakly, so without outer waters a reaction that neutralises charge is often too favourable by many powers of ten.", "structures": "The learned potential OrbMol-v2, with a cheap continuum and corrections from DFT, searched the number of bound waters, the donors, the protons' places, the shape and the conformation. The lowest forms were then relaxed in B3LYP-D4 by PySCF, in C-PCM water with SMD's radii, with def2-SVP on H to F, def2-TZVP on heavier atoms (less the main groups' f functions), and diffuse functions on N, chalcogens and halogens. They were ranked by their free energy in ωB97M-V, the main method, less 8 kJ/mol for each bound water, which is our estimate of its gain from outer waters. The lowest was given outer waters, as were any close second and any likely form with one or two more bound waters, which may last only among outer ones. The lowest of those was then taken, by that method and the potential's vibrations, or by DFT's own where those were in doubt. It's used in every method. The model with no outer waters uses the form from which that cluster was begun, which needn't be its own lowest. Except under its clusters, a species is described below as it is with no outer waters.", "outer_waters": "The learned potential searched about 250 arrangements of the outer waters on that form, and B3LYP-D4 relaxed the whole of the likeliest cluster in which the solute keeps its protons and ligands. Its vibrations are from one-sided differences of DFT's forces, less the potential's estimate of their anharmonic error. A solute X has the chemical potential of X(H₂O)₁₂, less that of (H₂O)₁₂ at a twelfth of the liquid's concentration. One minimum so stands for the liquid's many arrangements. Bound waters may come off as it relaxes, which leaves more than 12 outer ones, and those further ones are subtracted at water's own chemical potential. The solute's conformation isn't searched again among the waters, so it may keep an inner hydrogen bond that they would really open. A free ligand, or an ion with only water's ligands, usually has the mean of two or three independent searches. Any CCSD(T) value with outer waters is ωB97M-V's, plus what CCSD(T) changes in the reaction without them, in which each proton is for this counted as H₃O⁺ less H₂O. There is none if a species has another form among the waters.", "free_energies": "All methods share the terms for nuclear motion: a rigid rotor with B3LYP-D4's unscaled harmonic vibrations, from differences of its forces, with Grimme's free-rotor entropy for modes under about 100 cm⁻¹. Small imaginary wavenumbers, which waters' nearly free turns often give, count as real. The terms include the spin's multiplicity and the symmetry number, which for a complex and its clusters is that of its donors on the nearest ideal polyhedron, halved if it's chiral and its ligand isn't. A linear complex has the whole molecule's, if that is larger. Other forms, conformers and orbital degeneracy aren't counted. Solutes are at 1 mol/L, and water is the pure liquid.", "energies": "Final energies are single points by PySCF, in the def2-TZVPD basis with density fitting, in SMD's continuum of water at 25 °C, with SMD18's radii for Br and I and at least 2 Å for each metal. Elements past Kr have def2's scalar-relativistic core potentials, and there is no other relativity, no spin–orbit coupling and no counterpoise correction. The second continuum is C-PCM, with 1.2 times the van der Waals radii (1.32 Å for H, and at least 2.4 Å for metals) and no surface tensions. The values in a vacuum are on the same structures. There most ions with two or more negative charges don't bind their last electrons, which only the basis holds in. CCSD(T) is a composite estimate of its basis limit in a vacuum, with ωB97M-V's solvation energy added: Hartree–Fock in quadruple zeta, MP2's correlation extrapolated from triple and quadruple zeta (both by PySCF), and Psi4's DLPNO-CCSD(T) less its local MP2 in triple zeta, with its normal cut-offs, but for a tight one on pairs and looser ones on triples. The bases are jun-cc-pV(n+d)Z for H, B to F and Al to Cl, cc-pwCVnZ for the d block, and aug-cc-pwCVnZ less its highest diffuse shell for the heavier p block, with core potentials from Cu on. The d block's outer cores and the heavier p block's d shells are correlated, and other cores are frozen. On 14 small reactions of ours, the local approximation was 0.014 eV (0.6% of their mean size) from canonical CCSD(T) on average, and at most 0.04 eV (3%), and bound every complex a little too weakly.", "water": "With outer waters, a water molecule's chemical potential is the step from (H₂O)₁₂ to (H₂O)₁₃, by the means of about 16 searches of each. Without them, it's that of one molecule in the continuum, at 55.34 mol/L.", "properties": "Charges, spins and Wiberg's bond orders are of ωB97M-V's orbitals in SMD, in intrinsic atomic orbitals that are built on the free atoms' Hartree–Fock orbitals. The frontier levels are that calculation's too, where the lowest empty one is often a diffuse state, and the dipole is about the centre of mass.", "tests": "Of 464 species that were searched again with twice the starts, 13 came out over 14 kJ/mol lower with outer waters, which is 2.5 powers of ten in a constant, and 13 as much higher. The largest fall was 25 kJ/mol. Of 925 searches of outer waters on ions that had several, 1 ended over 25 kJ/mol above their middle one, or the lower of two. Such a stray is left out, but wouldn't be noticed in a complex with a ligand, which nearly always has only one. In 189 reactions with no outer waters, ωB97M-V/def2-QZVPPD was 2.9 kJ/mol from the main method on average (4.2% of their free energies' mean size). In 189 reactions with no outer waters, ωB97M-V by Psi4 was 0.9 kJ/mol from the main method on average (1.3% of their free energies' mean size).", "runs": "The runs below include those on rival forms, whose warnings needn't apply to the forms that are used."}, "doubts": ["Some of these results are doubtful; see the notes after them."], "results": [{"model": "with 12 outer waters", "equation": "[As(OH)₃] + H₄SiO₄ ⇌ [As(H₃SiO₄)(OH)₂] + H₂O", "known_error": "We found too few measured constants of this sort to check it. As a rough guide, this is the check of our binding constants. Against 553 binding constants that were measured, or follow from measured constants, ωB97M-V's values with 12 outer waters were 2.5 powers of ten off on average (50% of their mean size), with a mean error of +1.8.", "scatter": "Independent searches of one solute's outer waters scatter by about 6 kJ/mol, which here is a standard deviation of about 1.3 in the value.", "log₁₀ K of exchange": {"ωB97M-V": 0.9, "PBE0-D3(BJ)": 0.5, "r²SCAN-D4": -0.2, "CCSD(T)": 0.9}, "agreement": "The 4 methods differ in sign, and span 1.1. They share the structures and the model of the water, whose errors aren't in that spread."}, {"model": "with no outer waters", "equation": "[As(OH)₃] + H₄SiO₄ ⇌ [As(H₃SiO₄)(OH)₂] + H₂O", "known_error": "We found too few measured constants of this sort to check it. As a rough guide, this is the check of our binding constants. Against 553 binding constants that were measured, or follow from measured constants, ωB97M-V's values with no outer waters were 9.3 powers of ten off on average (185% of their mean size), with a mean error of +9.3.", "log₁₀ K of exchange": {"ωB97M-V": -0.9, "PBE0-D3(BJ)": -1.1, "r²SCAN-D4": -1.4, "LC-ωPBE-D3(BJ)": -1.0, "CCSD(T)": -0.9}, "agreement": "The 5 methods agree in sign, and span 0.5. They share the structures and the model of the water, whose errors aren't in that spread.", "in_another_continuum": {"ωB97M-V in C-PCM": -0.7}}], "free_energy's_parts_kJ_per_mol": {"ωB97M-V energy in a vacuum": -29.4, "ωB97M-V SMD solvation": 10.8, "B3LYP-D4 nuclear motion, with spin and symmetry": 23.5, "total with no outer waters": 4.9, "ωB97M-V change to the model with outer waters": -10.1, "total with 12 outer waters": -5.3}, "species": [{"species": "[As(OH)₃]", "spin": "singlet", "coordination_number": 3, "shape": "trigonal pyramidal", "bonds_to_the_centre": [{"donor": "OH", "B3LYP-D4_lengths_Å": [1.812, 1.813, 1.828], "ωB97M-V_bond_orders": [0.8, 0.8, 0.78]}], "ωB97M-V_charges_e": {"As": 1.37, "OH, on average": -0.46}, "most_positive_proton": {"on": "O", "ωB97M-V_charge_e": 0.409, "B3LYP-D4_bond_length_Å": 0.972}, "ωB97M-V_levels_eV": {"highest filled": -9.867, "lowest empty": 1.275}, "ωB97M-V_dipole_D": 6.51, "ωB97M-V_SMD_solvation_energy_kJ_per_mol": -93.2, "CCSD_T1_diagnostic": 0.0151, "B3LYP-D4_zero_point_energy_kJ_per_mol": 103.4, "B3LYP-D4_symmetric_stretch_of_the_bonds_to_the_centre_cm⁻¹": 636, "symmetry_number": 3, "searched": {"relaxations by the learned potential": 264, "constitutions ranked by DFT": 7, "forms that DFT began to relax": 8}, "its_clusters_with_outer_waters": [{"hydrogen_bonds_given_to_the_outer_waters": 3, "hydrogen_bonds_taken_from_them": 4, "ωB97M-V_charge_on_them_e": 0.0, "B3LYP-D4_bonds_to_the_centre_Å": {"OH": [1.79, 1.818, 1.839]}, "ωB97M-V_chemical_potential_less_that_with_no_outer_waters_kJ_per_mol": 15.4}, {"hydrogen_bonds_given_to_the_outer_waters": 3, "hydrogen_bonds_taken_from_them": 3, "ωB97M-V_charge_on_them_e": 0.01, "B3LYP-D4_bonds_to_the_centre_Å": {"OH": [1.804, 1.807, 1.829]}, "ωB97M-V_chemical_potential_less_that_with_no_outer_waters_kJ_per_mol": 18.3}, {"hydrogen_bonds_given_to_the_outer_waters": 3, "hydrogen_bonds_taken_from_them": 4, "ωB97M-V_charge_on_them_e": -0.03, "B3LYP-D4_bonds_to_the_centre_Å": {"OH": [1.805, 1.807, 1.829]}, "ωB97M-V_chemical_potential_less_that_with_no_outer_waters_kJ_per_mol": 13.8}]}, {"species": "H₄SiO₄", "spin": "singlet", "the_ligands'_movable_protons_are_on": {"O": 4}, "most_positive_proton": {"on": "O", "ωB97M-V_charge_e": 0.428, "B3LYP-D4_bond_length_Å": 0.969}, "ωB97M-V_most_negative_donor's_charge_e": -0.92, "ωB97M-V_levels_eV": {"highest filled": -11.719, "lowest empty": 0.585}, "ωB97M-V_dipole_D": 0.04, "ωB97M-V_SMD_solvation_energy_kJ_per_mol": -61.8, "CCSD_T1_diagnostic": 0.011, "B3LYP-D4_zero_point_energy_kJ_per_mol": 146.7, "symmetry_number": 2, "searched": {"relaxations by the learned potential": 176, "constitutions ranked by DFT": 1, "forms that DFT began to relax": 5}, "its_clusters_with_outer_waters": [{"hydrogen_bonds_given_to_the_outer_waters": 4, "hydrogen_bonds_taken_from_them": 5, "ωB97M-V_charge_on_them_e": 0.13, "ωB97M-V_chemical_potential_less_that_with_no_outer_waters_kJ_per_mol": 3.9}, {"hydrogen_bonds_given_to_the_outer_waters": 4, "hydrogen_bonds_taken_from_them": 5, "ωB97M-V_charge_on_them_e": 0.13, "ωB97M-V_chemical_potential_less_that_with_no_outer_waters_kJ_per_mol": 3.7}, {"hydrogen_bonds_given_to_the_outer_waters": 4, "hydrogen_bonds_taken_from_them": 5, "ωB97M-V_charge_on_them_e": 0.12, "ωB97M-V_chemical_potential_less_that_with_no_outer_waters_kJ_per_mol": 6.5}]}, {"species": "[As(H₃SiO₄)(OH)₂]", "spin": "singlet", "coordination_number": 3, "shape": "trigonal pyramidal", "bonds_to_the_centre": [{"donor": "O of H₃SiO₄", "B3LYP-D4_lengths_Å": [1.813], "ωB97M-V_bond_orders": [0.76]}, {"donor": "OH", "B3LYP-D4_lengths_Å": [1.816, 1.836], "ωB97M-V_bond_orders": [0.8, 0.77]}], "ωB97M-V_charges_e": {"As": 1.41, "H₃SiO₄": -0.56, "OH, on average": -0.42}, "the_ligands'_movable_protons_are_on": {"O": 3}, "most_positive_proton": {"on": "O", "ωB97M-V_charge_e": 0.428, "B3LYP-D4_bond_length_Å": 0.969}, "ωB97M-V_levels_eV": {"highest filled": -10.25, "lowest empty": 0.758}, "ωB97M-V_dipole_D": 9.06, "ωB97M-V_SMD_solvation_energy_kJ_per_mol": -113.4, "CCSD_T1_diagnostic": 0.0137, "B3LYP-D4_zero_point_energy_kJ_per_mol": 196.5, "symmetry_number": 1, "searched": {"relaxations by the learned potential": 220, "constitutions ranked by DFT": 13, "forms that DFT began to relax": 9}, "B3LYP-D4_harmonic_wavenumbers_cm⁻¹": "22 63 144 173 198 210 242 265 288 300 321 329 385 401 424 531 542 561 610 801 806 853 880 925 947 974 985 1043 3557 3741 3755 3760 3811", "B3LYP-D4_atoms_Å": "As 0.000 0.000 0.000; O 0.189 -1.755 -0.417; Si 1.247 -2.464 -1.455; O 0.786 -2.179 -3.004; O 1.306 -4.081 -1.257; O 2.752 -1.915 -1.122; O 0.103 0.477 -1.749; O 1.784 0.328 0.283; H 0.606 -4.629 -1.642; H 2.749 -1.091 -0.589; H 1.959 0.386 1.238; H 0.476 -1.272 -3.171; H -0.127 1.415 -1.863", "its_clusters_with_outer_waters": [{"hydrogen_bonds_given_to_the_outer_waters": 5, "hydrogen_bonds_taken_from_them": 4, "ωB97M-V_charge_on_them_e": 0.17, "B3LYP-D4_bonds_to_the_centre_Å": {"O of H₃SiO₄": [1.805], "OH": [1.802, 1.817]}, "ωB97M-V_chemical_potential_less_that_with_no_outer_waters_kJ_per_mol": 1.4}], "the_first_cluster's_B3LYP-D4_atoms_Å": "As 0.000 0.000 0.000; O 0.038 -0.896 -1.567; Si 0.726 -0.844 -3.055; O 0.384 0.587 -3.786; O 0.074 -2.051 -3.933; O 2.330 -1.127 -3.013; O -0.376 1.664 -0.627; O 1.779 0.287 0.025; H -0.915 -2.052 -4.017; H 2.985 -0.367 -2.899; H 2.084 0.702 0.880; H 0.956 1.390 -3.649; H -1.339 1.760 -0.868; O -2.625 -1.792 -4.093; H -2.658 -0.806 -4.124; H -2.998 -2.086 -4.937; O 5.205 1.606 -0.507; H 4.648 2.327 -0.137; H 5.204 0.911 0.189; O 4.006 0.875 -2.858; H 4.418 1.102 -1.986; H 3.401 1.622 -3.067; O 1.291 3.708 -1.026; H 0.788 4.536 -0.995; H 0.639 2.982 -0.825; O 2.915 1.388 2.215; H 3.720 0.831 2.139; H 3.153 2.229 1.764; O 3.496 3.546 0.576; H 2.691 3.676 0.013; H 3.788 4.431 0.840; O 1.995 2.701 -3.432; H 1.748 3.190 -2.605; H 2.033 3.360 -4.142; O 5.026 -0.319 1.510; H 5.763 -0.717 1.995; H 4.472 -1.069 1.164; O 3.215 -2.060 0.526; H 3.411 -2.535 -0.314; H 2.643 -1.304 0.263; O -2.321 0.965 -3.981; H -1.332 0.948 -3.981; H -2.577 1.493 -4.752; O 3.569 -3.306 -1.934; H 4.476 -3.322 -2.273; H 3.132 -2.556 -2.407; O -2.941 1.830 -1.452; H -2.802 1.582 -2.400; H -3.307 2.727 -1.472"}], "notes_on_the_results": {"doubts": ["[As(OH)₃]: In a cluster with outer waters: It has an imaginary wavenumber of 101i cm⁻¹, which was counted as real, so it may not be a minimum."]}, "run_times": ["a search by a learned potential (OrbMol-v2, with a cheap continuum), with single points by B3LYP-D4 in C-PCM water in PySCF, 3 runs (3 to 9 atoms): 18 to 61 s each on 8 vCPUs (AMD EPYC).", "relaxation of the likeliest forms by B3LYP-D4 in C-PCM water, in PySCF, 4 runs (3 to 10 atoms): 17 to 154 s each on 4 vCPUs (AMD EPYC).", "a search by a learned potential (OrbMol-v2, with a cheap continuum), with single points and forces by B3LYP-D4 in C-PCM water in PySCF (10 atoms): 76 s on 8 vCPUs (AMD EPYC).", "vibrations by B3LYP-D4 in C-PCM water, in PySCF, 3 runs (3 to 9 atoms): 5 to 172 s each on 4 vCPUs (AMD EPYC).", "def2-TZVPD single points in PySCF, in four functionals in SMD water, and in ωB97M-V also in C-PCM and a vacuum, 13 runs (3 to 13 atoms): 11 to 273 s each on 4 vCPUs (AMD EPYC, Intel Xeon).", "a search for forms with more bound waters by a learned potential (OrbMol-v2, with a cheap continuum), with single points by B3LYP-D4 in C-PCM water in PySCF, 2 runs (10 to 16 atoms): 20 to 43 s each on 8 vCPUs (AMD EPYC).", "a search of outer waters by a learned potential (OrbMol-v2, with a cheap continuum), 7 runs (43 to 49 atoms): 624 to 856 s each on 32 vCPUs (AMD EPYC).", "relaxation with outer waters by B3LYP-D4 in C-PCM water, in PySCF, 7 runs (43 to 49 atoms): 342 to 506 s each on 16 vCPUs (AMD EPYC).", "vibrations with outer waters by B3LYP-D4 in C-PCM water, in PySCF, 8 runs (43 to 49 atoms): 1,294 to 1,889 s each on 32 vCPUs (AMD EPYC).", "def2-TZVPD single points in PySCF, in three functionals in SMD water, 7 runs (43 to 49 atoms): 483 to 841 s each on 16 vCPUs (AMD EPYC, Intel Xeon).", "a search by a learned potential (OrbMol-v2, with a cheap continuum), with single points and forces by B3LYP-D4 in C-PCM water in PySCF (16 atoms): 172 s on 16 vCPUs (Intel Xeon).", "relaxation of the likeliest forms by B3LYP-D4 in C-PCM water, in PySCF (16 atoms): 695 s on 8 vCPUs (AMD EPYC).", "vibrations by B3LYP-D4 in C-PCM water, in PySCF (13 atoms): 121 s on 16 vCPUs (AMD EPYC)."]}